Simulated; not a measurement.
{"step": "AlH(CH3)2F* → AlH(CH3)2* + F*", "face": "γ-TiAl(110)", "about": "Part of a network of reactions for the thermal atomic layer deposition of TiAl on itself. The slab was cut from the crystal at rev-vdW-DF2's lattice (a = 2.808, c = 4.064 Å), and is 8.4 Å thick, with its lowest 57% of atoms held and Al outermost. Its indices are those of the usual four-atom cell, whose a is √2 times that one. In rev-vdW-DF2 it had the lowest surface energy, by only 1 to 3%, of 8 endings of 5 low-index faces that aren't polar, each in its smallest cell, at chemical potentials midway between those of the film's equilibria with its two neighbouring solids. In rev-vdW-DF2's tests of this slab with Cl, CO and an adatom, a finer k-mesh than the energies' moved an energy of adsorption by up to 0.02 eV (1.3%), a wider cell (where the site was the same) by 0.02 eV (1.4%), and more held layers by 0.09 eV (6.0%), where the percentages are of those energies' mean size. The film is taken to be this form of the crystal, though it may grow in another, or be amorphous. The clean slab has no moment in rev-vdW-DF2, but r²SCAN+rVV10 has a magnetic state that is 5 meV an atom lower, which isn't used.", "method": "Plane-wave PAW DFT in our DFT code. rev-vdW-DF2 made the structures and vibrations, from starts that learned potentials proposed, and r²SCAN+rVV10, optB88-vdW and RPBE are single points on those structures. optB88-vdW is close kin to rev-vdW-DF2, so their agreement shows little, and RPBE has no dispersion, so it binds large fragments too weakly. A star marks what is adsorbed. Each fragment is alone in its cell on a clean face, where a film that grows is crowded and rough. Energies are electronic, with no zero-point energy unless they say so. The slab is Al48Ti36, with its lowest 48 atoms held, in a cell of 1.37 nm² by 27.5 Å, with a dipole correction. Its k-mesh is 2×2 shifted for structures and 3×3 for energies, which are extrapolated from a Gaussian smearing of 0.2 eV. Each energy had a search for lower electronic states. rev-vdW-DF2's also tested for a magnet, and the other methods have spin only where it found one. Wavenumbers are with the slab held still, so by the reduced mass the stretch of a bond to one of its atoms is too low, by up to about half where that atom is much the lighter. Reactants and products are each at their lowest found, and apart, from runs that aren't among those timed here. For a metal complex that any cycle doses, a whole silane, H2, O2, O3 and N2O, that is only among the forms in which it lands from the gas. Atoms count as bonded within 1.22 times the sum of their covalent radii plus 0.1 Å, and hollows of different stacking aren't told apart.", "search": "The learned potential PET-MAD began 18 scans and 40 guesses with the bonds half made, and refined the lowest, which it also tried at 24 other places. Another learned potential climbed from 32 copies of the lowest tops. DFT tried 3 of the lowest paths, and a lower one may exist. Moves between sites and conformers are taken to be faster than the step. One calculator jumped between all these structures, which is the likely cause of any warning on its trajectory's energy.", "known_errors": ["Against 15 barriers of small molecules on Ru, Rh, Ir and NiAl, derived from measurements (three are those of functionals that match molecular beams, one of them RPBE), the mean absolute error was 0.41 eV (46% of the mean size) in rev-vdW-DF2, 0.50 (55%) in r²SCAN+rVV10, 0.35 (39%) in optB88-vdW and 0.16 (18%) in RPBE. On average rev-vdW-DF2 put the 7 from the gas 0.56 eV (77%) too low, the 5 splittings on the surface 0.29 eV (31%) too low and the 3 recombinations 0.28 eV (22%) too high. In rev-vdW-DF2, 29 differences between them of over 0.2 eV (0.87 on average) were 58% off, and 86% had the right sign. So rev-vdW-DF2 missed our pass mark (0.2 eV and 25%, with differences under 50% off and 85% right in sign). RPBE met it. Trends between faces are barely tested. No measured case had a halogen, a precursor or a large ligand, or was on Mo or a silicide.", "In all 26 whole reactions that were checked against tabulated enthalpies (of metal halides, carbonyls and RuO₄), all four methods put the way from the gaseous precursor to the film too far uphill, by a mean 1.6 to 1.9 eV a molecule (47% to 57% of the mean size). Their spread doesn't show this error, and how it's shared among the steps is unknown.", "A random 162 steps were searched again on PET-MAD alone, about three times as hard and from another seed. In rev-vdW-DF2 its top was over 0.1 eV lower (about 14% of a typical barrier) in 24, and that much higher in 11. Only 10 of the lower ones were converged saddles that lead to the products, and those were at most 0.5 eV lower.", "As a test of the program alone, VASP made r²SCAN+rVV10 single points on the same structures for 1099 steps of smaller fragments without spin. Its barriers differed from our DFT code's by a mean 0.004 eV (0.6% of their mean size), and by at most 0.03."], "outcome": "The top is a saddle that was converged on DFT's forces, with a negative curvature along its mode. DFT relaxations from its two sides gave the structures before and after it. Those could stop at 0.05 eV/Å, so either may be a shelf and no true minimum.", "top_above_the_reactants_eV": {"r²SCAN+rVV10": 0.47, "optB88-vdW": 0.64, "RPBE": 0.7}, "reaction_energy_eV": {"rev-vdW-DF2": 0.27, "r²SCAN+rVV10": 0.23, "optB88-vdW": 0.45, "RPBE": 0.62, "range": "0.39 eV, 99% of their mean size (0.22 eV without RPBE)", "signs": "agree"}, "rates": {"about": "By transition-state theory, at kT/h over the highest in free energy of the top and the two sides, with no tunnelling, diffusion or count of equivalent paths. Where two fragments meet, a constant is per site, and is to be multiplied by both coverages. The adsorbate's atoms vibrate harmonically on a rigid slab, with imaginary modes and those under 50 cm⁻¹ raised to that, which understates the entropy of what is loosely bound.", "°C": [200, 300, 400], "forward": {"rev-vdW-DF2_zero_point_change_to_the_top_eV": -0.02, "rev-vdW-DF2_prefactor_over_the_top_at_300_°C_per_s": "4.1e+11", "log10_rate_constant_per_s": {"rev-vdW-DF2": [6.3, 7.3, 7.9], "r²SCAN+rVV10": [6.9, 7.7, 8.3], "optB88-vdW": [5.0, 6.2, 7.0], "RPBE": [4.4, 5.7, 6.5], "range": [2.5, 2.0, 1.8], "range_without_RPBE": [1.9, 1.5, 1.3]}}, "backward": {"rev-vdW-DF2_zero_point_change_to_the_top_eV": 0.03, "rev-vdW-DF2_prefactor_over_the_top_at_300_°C_per_s": "2.6e+12", "log10_rate_constant_per_s": {"rev-vdW-DF2": [9.4, 10.0, 10.3], "r²SCAN+rVV10": [9.6, 10.0, 10.4], "optB88-vdW": [10.1, 10.5, 10.7], "RPBE": [11.2, 11.4, 11.5], "range": [1.8, 1.4, 1.2], "range_without_RPBE": [0.7, 0.5, 0.4]}}}, "in_rev-vdW-DF2": {"apart": {"AlH(CH3)2F*": "F to 1 Al; H to 1 Al", "AlH(CH3)2*": "Al to 2 Al and 2 Ti; C to 1 Al; H to 1 Al and 1 Ti", "F*": "F to 2 Al"}, "along_the_path": {"before": {"eV_against_the_top_on_the_structures_mesh": -0.21, "parting_Al1–F10_Å": 1.98, "bonded": "Al to 4 Al and 1 Ti; C to 1 Al; F to 1 Al; H to 1 Al"}, "top": {"eV_against_the_top_on_the_structures_mesh": 0.0, "parting_Al1–F10_Å": 3.39, "bonded": "Al to 2 Al and 1 Ti; C to 1 Al; F to 1 Al; H to 1 Al"}, "after": {"eV_against_the_top_on_the_structures_mesh": -0.16, "parting_Al1–F10_Å": 3.76, "bonded": "Al to 2 Al and 1 Ti; C to 1 Al; F to 2 Al; H to 1 Al"}}, "at_the_top": {"bonds_to_the_slab_Å": {"Al1–Al(s)": [2.62, 2.63], "Al1–Ti(s)": [2.86], "C2–Al(s)": [2.21], "F10–Al(s)": [1.75], "H11–Al(s)": [1.72]}, "own_bonds_Å": {"Al1–C2": 2.19, "Al1–C6": 1.97, "Al1–H11": 1.79}, "bader_charge_e": -1.88, "bader_charges_e": {"Al1": 1.45, "C2": -0.89, "C6": -0.7, "F10": -0.93}, "work_function_eV": {"clean": 4.29, "with_it": 4.43}, "d_band_centre_of_the_bonded_atoms_when_clean_eV": 1.13, "largest_move_of_a_slab_atom_Å": 0.18, "wavenumbers_cm-1": "83i 80 95 112 127 128 136 168 187 203 270 388 477 514 594 613 642 658 674 1121 1168 1188 1367 1384 1392 1401 1406 2904 2918 2956 2991 2999 3017", "structure_Å": "Al1 0.00 0.00 1.57; C2 1.34 -1.53 2.37; H3 1.59 -0.80 3.16; H4 2.29 -2.09 2.26; H5 0.60 -2.24 2.75; C6 -1.17 0.37 3.12; H7 -0.57 0.35 4.05; H8 -1.62 1.37 3.04; H9 -1.97 -0.37 3.21; F10 -2.41 -2.38 1.64; H11 1.28 1.24 1.78; Ti(s) -0.41 -0.09 -1.26; Al(s) 1.62 -1.53 0.18; Al(s) 1.70 1.38 0.11; Al(s) -2.46 -1.48 0.15"}}, "run_times": ["a search for a fragment's poses with the learned potential PET-MAD (95 atoms): 749 s on 16 vCPUs (AMD EPYC).", "a search for a step's saddles with the learned potential PET-MAD (95 atoms): 2,359 s on 16 vCPUs (AMD EPYC).", "rev-vdW-DF2 search for a saddle and its ends in our DFT code, with the learned potential PET-MAD choosing the steps, 2 runs (95 atoms): 468 to 598 s each on 16 vCPUs (AMD EPYC).", "rev-vdW-DF2 relaxation of a slab in our DFT code (84 atoms): 24 s on 16 vCPUs (AMD EPYC).", "rev-vdW-DF2 single point on a slab in our DFT code, with a search for lower electronic states, 3 runs (84 to 95 atoms): 22 to 380 s each on 16 vCPUs (AMD EPYC).", "r²SCAN+rVV10 single point on a slab in our DFT code, with a search for lower electronic states, 2 runs (84 to 95 atoms): 122 to 154 s each on 16 vCPUs (AMD EPYC).", "optB88-vdW single point on a slab in our DFT code, with a search for lower electronic states, 2 runs (84 to 95 atoms): 37 to 119 s each on 16 vCPUs (AMD EPYC, Intel Xeon).", "RPBE single point on a slab in our DFT code, with a search for lower electronic states, 2 runs (84 to 95 atoms): 27 to 50 s each on 16 vCPUs (AMD EPYC).", "searches for saddles and their ends with a learned potential, and not DFT (95 atoms): 8 s on one shared H100.", "rev-vdW-DF2 force constants of an adsorbate by finite differences in our DFT code, 2 runs (95 atoms): 568 to 747 s each on 16 vCPUs (AMD EPYC)."]}